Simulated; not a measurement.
{"series": "Capture at the (0/-1) level of B_Ga in wurtzite GaN, alone and with a neighbouring defect", "what_changes": "the neighbour", "about": "These values are gathered from the members' own records, and the series may have further members that aren't given here. A pair of members is compared in the methods that have both. The methods disagree on it if two put it in opposite orders, each by more than any stated margin, and it's otherwise too close to tell if one is within that margin. Signs are counted likewise. A percentage is null where the mean size is within the margin. Agreement between methods doesn't show that they're right.", "quantities": [{"quantity": "the level above the valence band, in eV", "methods_and_checks": ["DFT, in supercells of 120 to 224 sites, with the screened hybrid HSE06, r²SCAN with 1/ε∞ of exact exchange (DD-r²SCAN), the middle-range hybrid HISS and plain r²SCAN. Each has its own band edges and its own curves, along the line between the two charges' minima. A small v is a vacancy. HSE06's levels passed their lab check, missing 55 measured ones, mostly in Si, Ge and GaN, by 0.13 eV on average (10% of the gap), while HISS's and r²SCAN's failed it. HSE06's differences within a host missed by 0.14 eV, nearly their own mean size, its only three in oxides were about 0.4 eV too shallow, and no gate oxide or silicon nitride was checked."], "members": [{"member": "B_Ga–v_Ga", "note": "Its own record has further notes.", "HISS": 1.88}, {"member": "B_Ga–Li_Ga", "note": "Its own record has further notes. It's outside the gap in r²SCAN.", "DD-r²SCAN": 0.71}, {"member": "B_Ga–Be_Ga", "note": "Its own record has further notes.", "HISS": 1.44, "r²SCAN": 0.41}, {"member": "B_Ga–N_i", "DD-r²SCAN": 2.73, "HISS": 2.9, "r²SCAN": 1.92}, {"member": "B_Ga–Mg_Ga", "note": "Its own record has further notes.", "HISS": 1.2}, {"member": "B_Ga–Ca_Ga", "DD-r²SCAN": 1.37, "HISS": 1.53}, {"member": "B_Ga–Mn_Ga", "DD-r²SCAN": 1.79, "HISS": 1.71, "r²SCAN": 1.47}, {"member": "B_Ga–Fe_Ga", "DD-r²SCAN": 2.91, "r²SCAN": 2.32}, {"member": "B_Ga–Zn_Ga", "note": "Its own record has further notes.", "HISS": 1.15, "r²SCAN": 0.08}, {"member": "B_Ga–Ga_i", "note": "It's outside the gap in r²SCAN."}, {"member": "B_Ga–Cd_Ga", "r²SCAN": 0.27}]}, {"quantity": "the mean of the two charges' relaxation energies, in eV", "methods_and_checks": ["DFT, in supercells of 120 to 224 sites, with the screened hybrid HSE06, r²SCAN with 1/ε∞ of exact exchange (DD-r²SCAN), the middle-range hybrid HISS and plain r²SCAN. Each has its own band edges and its own curves, along the line between the two charges' minima. A small v is a vacancy. These missed their lab check: 20 in HSE06, mostly in GaN, were too large by 0.17 eV on average (53% of their mean), as an offset and not a factor, though changes within a host were good to 28%."], "members": [{"member": "B_Ga–v_Ga", "note": "Its own record has further notes.", "HISS": 0.71, "r²SCAN": 0.36}, {"member": "B_Ga–Li_Ga", "note": "Its own record has further notes. DD-r²SCAN's and r²SCAN's rest on an extended curve. In HSE06 and HISS the relaxation energy of B_Ga–Li_Ga(-1) is from a calculated point that the curves leave out, where the carrier has partly spread. In r²SCAN the relaxation energy of B_Ga–Li_Ga(0) is from a calculated point that the curves leave out, where the carrier has partly spread.", "DD-r²SCAN": 2.29, "HISS": 2.6, "r²SCAN": 1.71}, {"member": "B_Ga–Be_Ga", "note": "Its own record has further notes. HSE06's, DD-r²SCAN's, HISS's and r²SCAN's rest on an extended curve.", "DD-r²SCAN": 1.13, "HISS": 1.27, "r²SCAN": 0.88}, {"member": "B_Ga–N_i", "DD-r²SCAN": 0.89, "r²SCAN": 0.8}, {"member": "B_Ga–Mg_Ga", "note": "Its own record has further notes. HSE06's, DD-r²SCAN's, HISS's and r²SCAN's rest on an extended curve.", "HISS": 1.62}, {"member": "B_Ga–Ca_Ga", "note": "r²SCAN's rests on an extended curve.", "HISS": 0.82, "r²SCAN": 0.57}, {"member": "B_Ga–Mn_Ga", "HISS": 0.76, "r²SCAN": 0.59}, {"member": "B_Ga–Fe_Ga", "DD-r²SCAN": 0.57, "HISS": 0.63, "r²SCAN": 0.47}, {"member": "B_Ga–Zn_Ga", "note": "Its own record has further notes. HSE06's, DD-r²SCAN's and r²SCAN's rest on an extended curve.", "HISS": 1.1}, {"member": "B_Ga–Ga_i"}, {"member": "B_Ga–Cd_Ga", "note": "r²SCAN's rests on an extended curve.", "DD-r²SCAN": 0.55, "HISS": 0.7, "r²SCAN": 0.24}]}, {"quantity": "the classical barrier to capturing an electron, in eV, where the level is in the gap and the curves give one under 2.5", "methods_and_checks": ["DFT, in supercells of 120 to 224 sites, with the screened hybrid HSE06, r²SCAN with 1/ε∞ of exact exchange (DD-r²SCAN), the middle-range hybrid HISS and plain r²SCAN. Each has its own band edges and its own curves, along the line between the two charges' minima. A small v is a vacancy. These missed their lab check: half of 16 in HSE06 were 0.12 to 2.3 eV where the measured activation energy is under 0.09, so a high one doesn't show that the real capture is slow."], "members": [{"member": "B_Ga–v_Ga", "note": "Its own record has further notes. HSE06's is not found, as the level stops moving. DD-r²SCAN's, HISS's and r²SCAN's rest on an extended curve. In HSE06 the carrier moves to other atoms on the way to the conduction band, and the curves follow it."}, {"member": "B_Ga–Li_Ga", "note": "Its own record has further notes. HSE06's, DD-r²SCAN's and HISS's rest on an extended curve.", "DD-r²SCAN": 0.04}, {"member": "B_Ga–Be_Ga", "note": "Its own record has further notes.", "DD-r²SCAN": 1.06, "HISS": 1.27, "r²SCAN": 0.51}, {"member": "B_Ga–N_i", "DD-r²SCAN": 0.0, "HISS": 0.01, "r²SCAN": 0.04}, {"member": "B_Ga–Mg_Ga", "note": "Its own record has further notes."}, {"member": "B_Ga–Ca_Ga"}, {"member": "B_Ga–Mn_Ga", "r²SCAN": 0.03}, {"member": "B_Ga–Fe_Ga", "DD-r²SCAN": 0.02}, {"member": "B_Ga–Zn_Ga", "note": "Its own record has further notes."}, {"member": "B_Ga–Ga_i"}, {"member": "B_Ga–Cd_Ga", "note": "r²SCAN's rests on an extended curve."}]}, {"quantity": "the classical barrier to capturing a hole, in eV, where the level is in the gap and the curves give one under 2.5", "methods_and_checks": ["DFT, in supercells of 120 to 224 sites, with the screened hybrid HSE06, r²SCAN with 1/ε∞ of exact exchange (DD-r²SCAN), the middle-range hybrid HISS and plain r²SCAN. Each has its own band edges and its own curves, along the line between the two charges' minima. A small v is a vacancy. These missed their lab check: half of 16 in HSE06 were 0.12 to 2.3 eV where the measured activation energy is under 0.09, so a high one doesn't show that the real capture is slow."], "members": [{"member": "B_Ga–v_Ga", "note": "Its own record has further notes. HSE06's and HISS's rest on an extended curve."}, {"member": "B_Ga–Li_Ga", "note": "Its own record has further notes."}, {"member": "B_Ga–Be_Ga", "note": "Its own record has further notes. HSE06's, DD-r²SCAN's, HISS's and r²SCAN's rest on an extended curve.", "DD-r²SCAN": 0.0, "HISS": 0.0}, {"member": "B_Ga–N_i", "note": "HSE06's, DD-r²SCAN's and r²SCAN's rest on an extended curve."}, {"member": "B_Ga–Mg_Ga", "note": "Its own record has further notes. HSE06's, DD-r²SCAN's, HISS's and r²SCAN's rest on an extended curve."}, {"member": "B_Ga–Ca_Ga", "note": "HSE06's, DD-r²SCAN's and r²SCAN's rest on an extended curve.", "r²SCAN": 0.0}, {"member": "B_Ga–Mn_Ga", "note": "HSE06's, DD-r²SCAN's, HISS's and r²SCAN's rest on an extended curve."}, {"member": "B_Ga–Fe_Ga"}, {"member": "B_Ga–Zn_Ga", "note": "Its own record has further notes. HSE06's is 0.1 to 0.3, by where the extension begins. HISS's and r²SCAN's rest on an extended curve."}, {"member": "B_Ga–Ga_i", "note": "HSE06's is over 2.5."}, {"member": "B_Ga–Cd_Ga", "note": "HSE06's, DD-r²SCAN's, HISS's and r²SCAN's rest on an extended curve.", "HISS": 0.06, "r²SCAN": 0.0}]}]}